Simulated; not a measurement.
{"formula": "C26H40O2", "space_group": "P-1", "property": "band gap under pressure", "method": {"name": "r²SCAN+rVV10, from cells of slightly less and more volume with the shape and atoms relaxed, at 0 K", "program": "dft", "known_error": "In our tests of r²SCAN on nine mostly stiff crystals without moments, the gap's dE/d ln V was on average 1.0 eV from the measured one and its dE/dP 7 meV per GPa, though a soft crystal's error per GPa can be many times that."}, "notes": ["Its molecules, chains or layers are only weakly bound to one another, so the modulus, and any slope per GPa, is rough.", "The remaining notes are on the crystal's structure and ground state.", "In a crystal of molecules, the gap in r²SCAN+rVV10 was typically 35 to 45% narrower than by G₀W₀ in our tests."], "caution": "Some of these results are doubtful; see the notes after them.", "values": {"gap_slope_with_pressure_meV_per_GPa": -59.3, "gap_slope_with_log_volume_eV": 0.64, "least_direct_gap_slope_with_log_volume_eV": 0.64, "hydrostatic_bulk_modulus_GPa": 10.8}, "structure": {"cell": {"a": 7.19, "b": 8.976, "c": 9.117, "alpha": 63.9, "beta": 90.42, "gamma": 89.3}, "sites": [["C", "2i", 0.0085, 0.2495, 0.4433], ["C", "2i", 0.0392, 0.7989, 0.0149], ["C", "2i", 0.0982, 0.2737, 0.8459], ["C", "2i", 0.1458, 0.3196, 0.3062], ["C", "2i", 0.257, 0.3627, 0.8836], ["C", "2i", 0.2815, 0.8879, 0.5005], ["C", "2i", 0.2904, 0.8869, 0.3497], ["C", "2i", 0.3053, 0.4037, 0.3496], ["C", "2i", 0.3942, 0.4391, 0.7449], ["C", "2i", 0.4189, 0.9649, 0.7075], ["C", "2i", 0.4247, 0.963, 0.5535], ["C", "2i", 0.4469, 0.4751, 0.2139], ["C", "2i", 0.441, 0.9611, 0.2468], ["H", "2i", 0.029, 0.1095, 0.0965], ["H", "2i", 0.0256, 0.361, 0.7341], ["H", "2i", 0.0463, 0.6523, 0.5273], ["H", "2i", 0.074, 0.1532, 0.5541], ["H", "2i", 0.0735, 0.4088, 0.1956], ["H", "2i", 0.098, 0.7022, 0.9859], ["H", "2i", 0.1546, 0.8598, 0.0442], ["H", "2i", 0.1559, 0.1752, 0.8183], ["H", "2i", 0.2001, 0.2201, 0.2792], ["H", "2i", 0.1823, 0.8303, 0.3092], ["H", "2i", 0.1999, 0.4602, 0.913], ["H", "2i", 0.2503, 0.5035, 0.3765], ["H", "2i", 0.304, 0.9074, 0.7876], ["H", "2i", 0.331, 0.2754, 0.9944], ["H", "2i", 0.3216, 0.5287, 0.6345], ["H", "2i", 0.3748, 0.3147, 0.4621], ["H", "2i", 0.377, 0.5635, 0.1011], ["H", "2i", 0.4505, 0.3426, 0.7139], ["H", "2i", 0.4449, 0.9588, 0.1288], ["H", "2i", 0.5029, 0.3754, 0.1874], ["O", "2i", 0.142, 0.8212, 0.6073]], "relaxed_in": "r²SCAN+rVV10", "starting_structure": "a measured one from the Crystallography Open Database"}, "ground_state": {"method": "r²SCAN+rVV10", "program": "dft", "energy_above_hull_meV_per_atom": 90, "band_gap_eV": 3.12, "magnetic_order": "none"}, "notes_on_the_results": {"notes": ["With 2% less and more volume (steps of 0.02 in ln V), and the shape and atoms relaxed, the pressure changes by +0.23 and −0.20 GPa, which is a bulk modulus of 10.8 GPa. Each 1% of volume changes a by 0.10%, b by 0.38% and c by 0.50%, and the angles too.", "The r²SCAN+rVV10 gap changes by −13 meV when squeezed and by +12 meV when stretched, so dE/d ln V is 0.64 eV and dE/dP is −59.3 meV per GPa.", "The gap stays direct, so the least direct gap has nearly the same slope.", "A slope of under 1 eV in the volume is within the method's error, so even its sign is unsure.", "The remaining notes are on the crystal's structure and ground state.", "Its volume ends 5% smaller than in the measured structure from which it began. The calculation leaves out thermal and zero-point expansion."]}, "run_times": {"this_property": ["r²SCAN+rVV10 relaxation in a fixed cell, 11 runs (68 atoms, 80 k-points): from 31 s to 2.1 min (both of those: 7 steps) on 16 vCPUs, summing to 15 min.", "r²SCAN+rVV10 single point with band energies, 3 runs (68 atoms, 24 k-points, bands at 56 k-points): 23 to 56 s each on 16 vCPUs (Intel Xeon), summing to 1.8 min.", "Together these used 4.4 vCPU-hours."]}}